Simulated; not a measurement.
{"formula": "Ra2UHfO6", "space_group": "Fm-3m", "property": "band gap", "method": {"name": "HSE06, without phonons or spin–orbit coupling", "program": "dft", "known_error": "We have no test on such magnets, and in our tests on four magnetic dioxides of actinides HSE06 missed the measured gap by 0.3 eV on average."}, "notes": ["Whether the gap is direct is judged in the zone of the magnetic cell, which is twice as large as the crystal's primitive cell and folds its bands.", "Spin–orbit coupling, which is left out, splits a partly filled f shell, and may change this gap markedly.", "The remaining notes are on the crystal's structure and ground state.", "Nearly all the compounds of Ra from which the hull is built are copies of like elements' compounds, so a missing competing phase is likelier than usual.", "The ground state's moments on uranium are the spins alone, without the orbital moments that spin–orbit coupling brings. The real moments on uranium, and their order, may be quite different, or they may vanish.", "r²SCAN+U can choose the wrong magnetic order, or give one to a crystal that really has none."], "caution": "Some of these results are doubtful; see the notes after them.", "structure": {"cell": {"a": 8.71}, "sites": [["Ra", "8c", 0.25, 0.25, 0.25], ["U", "4a", 0, 0, 0], ["Hf", "4b", 0.5, 0.5, 0.5], ["O", "24e", 0.2591, 0, 0]], "relaxed_in": "r²SCAN+U (U = 1 eV on uranium)", "starting_structure": "a guess, made by putting other elements into another crystal's structure, with its cell estimated from like compounds, by learned potentials and a fit to DFT's volumes"}, "values": {"band_gap_eV": 2.67, "gap_type": "direct", "least_direct_gap_eV": 2.67, "band_gap_with_spin_orbit_eV": null, "sizes_of_the_largest_moments_within_atomic_spheres_μB": {"U": 1.67}}, "ground_state": {"method": "r²SCAN+U", "program": "dft", "energy_above_hull_meV_per_atom": 2, "band_gap_eV": 1.76, "band_gap_with_spin_orbit_eV": 1.54, "magnetic_order": "antiferromagnetic"}, "notes_on_the_results": {"notes": ["HSE06's state is the lower of two that were found with the d or f orbitals filled differently, by 79 meV per atom.", "HSE06 with spin–orbit coupling isn't set up here for magnets. The change that the coupling makes in r²SCAN+U would leave a gap of 2.45 eV, but what it does to this partly filled shell there needn't hold in HSE06.", "The remaining notes are on the crystal's structure and ground state.", "An order of the f orbitals strains the crystal by up to 0.5% and shifts atoms by up to 0.01 Å, which is averaged out in the structure that is given."]}, "run_times": {"this_property": ["HSE06 single point with band energies, 2 runs (20 atoms, 16 k-points, bands at 2 k-points, spin-polarised): 5.7 to 8.8 min each on 32 vCPUs (Intel Xeon).", "PBEsol+U single point, 2 runs (20 atoms, 16 k-points, spin-polarised): 25 to 40 s each on 4 vCPUs (Intel Xeon).", "PBEsol+U search for the lowest filling of the orbitals (20 atoms, 16 k-points, spin-polarised, light settings): 7.1 min on 4 vCPUs (Intel Xeon).", "Together these used 8.3 vCPU-hours."]}}